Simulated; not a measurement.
{"formula": "Mg3ZnO4", "space_group": "Pmmm", "property": "point defect", "of": {"defect": "Mg on Zn's site"}, "method": {"name": "HSE06 supercell at one k-point, with the atoms held where r²SCAN left them after a search in PBEsol, and corrected for its size", "program": "VASP 6.6.1, with our DFT code for the band gap and the permittivities, and pydefect 0.10.1 for the correction"}, "notes": ["Charges from +2 to −2 were calculated, in a supercell of 96 atoms whose images lie 10.3 Å apart. There, at one mean-value k-point, away from Γ, VASP relaxed 16 defect structures with PBEsol, and then, with r²SCAN, the best at each charge that the defect held. A relaxation stops, often at its first step in the second functional, once it is predicted to gain under 4 meV more in the first or 8 meV in the second, and that gain is counted. One that runs out of steps may have up to 50 meV left. The size correction (after Kumagai and Oba) uses a static permittivity of 11.9 to 13.0 by axis.", "An electron that might trap itself beside it wasn't sought.", "The remaining notes are on the crystal's structure and ground state.", "The gap in r²SCAN is typically 20 to 30% too narrow, by our tests."], "caution": "Some of these results are doubtful; see the notes after them.", "values": {"stable_charges": null, "transition_levels": null}, "structure": {"cell": {"a": 2.988, "b": 4.219, "c": 5.968}, "sites": [["Mg", "1a", 0, 0, 0], ["Mg", "2t", 0.5, 0.5, 0.2501], ["Zn", "1c", 0, 0, 0.5], ["O", "1e", 0, 0.5, 0], ["O", "1g", 0, 0.5, 0.5], ["O", "2s", 0.5, 0, 0.2447]], "relaxed_in": "r²SCAN", "starting_structure": "a calculated one from the Alexandria database"}, "ground_state": {"method": "r²SCAN", "program": "our DFT code", "energy_above_hull_meV_per_atom": 23, "magnetic_order": "none"}, "notes_on_the_results": {"notes": ["VASP then ran HSE06 on two of the defect's structures and on the perfect cell, with the atoms held. Those are the states that were stable in r²SCAN or might become so, and the hybrid hasn't tested any other charge. The valence-band top is the perfect cell's highest level, moved by r²SCAN's step from its k-point to the true top, and the gap of 4.9 eV is HSE06's by our DFT code.", "Its levels in HSE06 aren't settled, since the study in r²SCAN, with self-interaction taken out, traps a hole on it, and the hybrid binds it less than that study does, and by under 0.6 eV if at all, on a structure from that study.", "Counting from the valence-band top, the study from r²SCAN's energies, in the same gap, has (+1/0) at 0.34 eV. That study's energy at a charge of +1 isn't plain r²SCAN's, whose self-interaction tends to spread a carrier. The trapped hole's energy is taken from its orbital, as calculated in the same structure without that carrier. Not all of that study's levels are settled.", "These further numbers aren't settled. By HSE06's own states, at +1 and 0, (+1/0) lies 0.13 eV inside the valence band, and the charge is 0 throughout the gap. The energy of so spread a hole depends on the cell. At its one k-point, the perfect crystal's highest filled level lies 0.17 eV below the valence-band top, and the hole gains up to 0.14 eV by exchange with itself.", "Another form of this crystal is 1 meV per atom lower, so this one may be unstable to a distortion that this supercell can't hold."], "on_the_method": {"known_error": "This sort of defect wasn't checked systematically, but donors' levels deeper than 0.1 eV were 0.3 eV from measured ones on average, and anion vacancies' 0.5 eV."}}, "run_times": {"this_property": ["Our DFT code, r²SCAN single point (8 atoms, 120 k-points): 6 s on 4 vCPUs (AMD EPYC).", "Our DFT code, HSE06 single point with band energies (8 atoms, 108 k-points, bands at 4 k-points): 30 s on 16 vCPUs (AMD EPYC).", "Our DFT code, r²SCAN single point with band energies (8 atoms, 256 k-points, bands at 4 k-points): 6 s on 4 vCPUs (AMD EPYC).", "Our DFT code, r²SCAN DFPT Γ-point phonons, permittivity and Born charges with their ground state (8 atoms, 120 k-points, further k-points of its own for the field's response): 13 s on 16 vCPUs (AMD EPYC).", "pydefect, finite-size charge corrections, 20 runs: 2 to 4 s each on 4 vCPUs, summing to 45 s.", "Its runs, timed or not, include those on the perfect crystal, and the semilocal search for the defect's structures."]}}